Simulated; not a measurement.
{"formula": "K2Zn(CN)4", "space_group": "Fd-3m", "property": "the elastic constants, and the bulk, shear and Young's moduli", "method": {"name": "small strains, starting from the crystal as relaxed in rev-vdW-DF2", "program": "VASP 6.6.1", "run_in": "rev-vdW-DF2", "as_run": ["VASP strained the relaxed crystal, in rev-vdW-DF2."], "in_general": "The cell is strained slightly along each independent direction, its atoms are relaxed, and the elastic constants are read from the stresses, in the ground state's own method and magnetic order. The moduli are Hill's means for a dense polycrystal at 0 K. They say how a perfect crystal gives at first, and nothing of when it yields or breaks. Our DFT code, VASP or ABINIT gives the forces and stresses, and our own scripts fit the constants to them. Outside our DFT code they also relax the atoms, and they correct VASP's stress for its cutoff."}, "notes": ["VASP strained the relaxed crystal, in rev-vdW-DF2."], "values": {"bulk_modulus_in_GPa": 19, "shear_modulus_in_GPa": 4, "Young's_modulus_in_GPa": 11}, "structure": {"origin_choice": 2, "cell": {"a": 12.498}, "sites": [["K", "16c", 0, 0, 0], ["Zn", "8b", 0.375, 0.375, 0.375], ["C", "32e", 0.2826, 0.2826, 0.2826], ["N", "32e", 0.2286, 0.2286, 0.2286]], "relaxed_in": "rev-vdW-DF2", "starting_structure": "a calculated one from the Materials Project"}, "notes_on_the_results": {"notes": ["Elastic constants in GPa (atoms relaxed under strains of about 1%): C₁₁ = 26.1, C₁₂ = 15.3, C₄₄ = 3.0.", "A polycrystal, by Hill's mean: bulk modulus 18.9 GPa, shear modulus 3.8 GPa, Young's modulus 10.8 GPa, Poisson's ratio 0.40."]}, "run_times": {"this_calculation": ["The learned potential PET-OMat, finite-difference Hessian to precondition DFT's relaxation, 3 runs (22 atoms): 12 to 15 s each on 4 vCPUs (AMD EPYC), summing to 41 s.", "VASP, rev-vdW-DF2 relaxation in a fixed cell for the elastic constants, 3 runs (22 atoms, 4×4×4 k-mesh): from 1.7 min (1 step) to 8.8 min (6 steps) on 32 vCPUs, summing to 19 min.", "Together these used 10 vCPU-hours."]}}